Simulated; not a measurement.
{"formula": "NiRh2S4", "space_group": "Fd-3m", "property": "phonon-limited electrical resistivity", "method": {"name": "An attempt at harmonic phonons and their coupling to each spin's electrons by linear response in PBEsol, without spin–orbit coupling", "program": "dft", "known_error": "It leaves out magnons and disorder of the spins, and in our tests it gave 0.24 to 0.79 times the measured resistivities of seven magnets that are ordered at 300 K, and Fe's current a polarisation of 21%, against 77% measured in a film (arXiv:2412.20531)."}, "notes": ["It's in PBEsol since the DFT code's linear response in r²SCAN doesn't take magnets.", "The remaining notes are on the crystal's structure and ground state.", "Without a U, r²SCAN can turn an insulating sulfide or selenide with moments into a metal, as r²SCAN did GaV₄S₈ in our tests, though most such metals had no gap in HSE06 either."], "caution": "The crystal's structure or ground state is in some doubt; see the notes after the results.", "values": {"resistivity_300K_microohm_cm": null}, "structure": {"origin_choice": 2, "cell": {"a": 9.682}, "sites": [["Ni", "8a", 0.125, 0.125, 0.125], ["Rh", "16d", 0.5, 0.5, 0.5], ["S", "32e", 0.2554, 0.2554, 0.2554]], "relaxed_in": "r²SCAN", "starting_structure": "a calculated one from the Materials Project"}, "ground_state": {"method": "r²SCAN", "program": "dft", "energy_above_hull_meV_per_atom": 0, "magnetic_order": "antiferromagnetic"}, "notes_on_the_results": {"notes": ["No value is given. PBEsol loses its moments, so the response would be of another state than the ground state's. Either state may be the real one.", "The remaining notes are on the crystal's structure and ground state.", "Only some starts reach its moments, and DFT often gives such a metal moments that the real one lacks, so this one's may not be real."]}, "run_times": {"this_property": ["PBEsol single point (28 atoms, 25 k-points, spin-polarised): 20 s on 4 vCPUs (AMD EPYC).", "PBEsol single point, 2 runs (28 atoms, 242 k-points): 13 s and 28 s (spin-polarised) on 16 vCPUs (AMD EPYC).", "PBEsol relaxation (28 atoms, 108 k-points, 5 steps): 20 s on 16 vCPUs (AMD EPYC).", "Together these used 18 vCPU-minutes."]}}